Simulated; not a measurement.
{"formula": "Cs4PbCd3Cl12", "space_group": "Im-3m", "property": "spin–orbit splittings at the band edges", "method": {"name": "r²SCAN with spin–orbit coupling", "program": "dft", "known_error": "In our tests on 11 semiconductors with no atom heavier than tellurium, r²SCAN's split-off energies were typically 5% under the measured ones (in Carrier and Wei, arXiv:cond-mat/0403409), while its gaps are usually too narrow, and its spin splittings have had only one test against measurement (Sakano et al., arXiv:1205.3005)."}, "notes": ["The bands, and so the gap, were made self-consistent with spin–orbit coupling, with no atom moved.", "The crystal has an inversion, which with time reversal keeps every level twofold, so no band's spins are split.", "The remaining notes are on the crystal's structure and ground state.", "Without spin–orbit coupling, the gap in r²SCAN+rVV10 of a halide of Tl or Pb is typically about 10% too narrow.", "With spin–orbit coupling a gap in r²SCAN+rVV10 is usually too narrow, so it needn't be nearer the real one than the gap without."], "structure": {"cell": {"a": 10.634}, "sites": [["Cs", "8c", 0.25, 0.25, 0.25], ["Pb", "2a", 0, 0, 0], ["Cd", "6b", 0, 0.5, 0.5], ["Cl", "12d", 0.25, 0, 0.5], ["Cl", "12e", 0.2613, 0, 0]], "relaxed_in": "r²SCAN+rVV10", "starting_structure": "a calculated one from the Alexandria database"}, "values": {"r²SCAN_gap_without_the_coupling_eV": 3.12, "r²SCAN_gap_with_the_coupling_eV": 2.91, "valence_top_at": "H", "conduction_bottom_at": "N", "valence_spin_splitting_meV": 0, "valence_spin_splitting_coefficient_α_eV_Å": 0, "conduction_spin_splitting_meV": 0, "conduction_spin_splitting_coefficient_α_eV_Å": 0}, "ground_state": {"method": "r²SCAN+rVV10", "program": "dft", "energy_above_hull_meV_per_atom": 8, "magnetic_order": "none"}, "notes_on_the_results": {"notes": ["Without the coupling, neither edge is a threefold level that lies clear of the other bands, so no split-off energy is given."]}, "run_times": {"this_property": ["r²SCAN single point, 2 runs (20 atoms): 15 s (3×3×3 k-mesh) and 25 s (4×4×4 k-mesh) on 4 vCPUs (Intel Xeon).", "r²SCAN single point with band energies, 3 runs (20 atoms, 3×3×3 k-mesh): from 9 s (bands at 22 k-points) to 20 s (bands at 50 k-points) on 16 vCPUs (Intel Xeon), summing to 47 s.", "r²SCAN+SOC single point with band energies (20 atoms, 3×3×3 k-mesh, with a search for the band edges over many further k-points): 20 s on 16 vCPUs (AMD EPYC).", "Together these used 21 vCPU-minutes."]}}